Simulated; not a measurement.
{"formula": "KFeS2", "space_group": "C2/c", "property": "electric field gradients and quadrupole couplings", "method": {"name": "r²SCAN", "program": "dft", "known_error": "In our tests on 74 crystals, none a known magnet or with a U, 83 quadrupole couplings lay typically 10% from the measured ones, but small ones can be far off, and in four salts with nearly degenerate d orbitals Fe's Mössbauer splittings were mostly 1.6 to 3 times too large."}, "notes": ["The gradients are for atoms at rest. Vzz is the tensor's principal value of largest size. A coupling is the size of eQVzz/h, for the isotope's tabulated quadrupole moment Q (Stone, IAEA, INDC(NDS)-0833, 2021).", "The gradients are those of the magnetic state, whose order, uneven filling of the orbitals or slight distortion can give a site a gradient or an asymmetry that the structure's symmetry forbids. Where it makes a site's atoms differ, the largest is given. An NQR line leaves out the hyperfine field of that order, which would split it.", "The remaining notes are on the crystal's structure and ground state.", "r²SCAN can choose the wrong magnetic order, or give one to a crystal that really has none."], "caution": "The crystal's structure or ground state is in some doubt; see the notes after the results.", "values": {"sites": {"K": {"Vzz_1e21_V_per_m2": 0.7, "asymmetry": 0.27, "Vzz_axis": "at 40° to its shortest bond (to S)", "isotope": "39K", "quadrupole_coupling_size_MHz": 1.03, "highest_NQR_line_MHz": 0.52}, "Fe": {"Vzz_1e21_V_per_m2": -2.17, "asymmetry": 0.46}, "S": {"Vzz_1e21_V_per_m2": -5.02, "asymmetry": 0.24, "isotope": "33S", "quadrupole_coupling_size_MHz": 8.42, "highest_NQR_line_MHz": 4.25}}}, "structure": {"cell": {"a": 7.086, "b": 11.338, "c": 5.42, "beta": 113.23}, "sites": [["K", "4e", 0, 0.1423, 0.25], ["Fe", "4e", 0, 0.5036, 0.25], ["S", "8f", 0.1949, 0.3911, 0.1067]], "relaxed_in": "r²SCAN", "starting_structure": "a measured one from the Crystallography Open Database"}, "ground_state": {"method": "r²SCAN", "program": "dft", "energy_above_hull_meV_per_atom": 0, "magnetic_order": "antiferromagnetic"}, "notes_on_the_results": {"notes": ["The remaining notes are on the crystal's structure and ground state.", "Without a U, the gap in r²SCAN of a compound with moments on an open d shell can be several times too narrow."]}, "run_times": {"this_property": ["r²SCAN single point with electric field gradients (8 atoms, 192 k-points, spin-polarised): 24 s on 16 vCPUs (AMD EPYC)."]}}